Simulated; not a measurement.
{"formula": "ThRuGa2", "space_group": "P2_1/m", "property": "Bader charges", "method": {"name": "r²SCAN, with Bader's analysis of the density", "program": "our DFT code", "known_error": "In our tests on over 100 crystals, our DFT code's and VASP's mean charges of an element differed by 0.01 e in the median, and by about 0.3 e at most, in perchlorates, where our DFT code's match a calculation with all the electrons."}, "notes": ["A Bader charge is not an oxidation state: in a salt it's usually smaller, and in an alloy it also counts how the atoms share the space.", "Our own script averages the atoms' charges, and gives any maximum of the density on a bond between two like atoms of a non-metal or metalloid to those atoms.", "Electrons between the atoms, as in an electride, count as an atom's unless the density has a maximum there.", "The values leave out spin–orbit coupling."], "structure": {"cell": {"a": 4.38, "b": 7.067, "c": 5.21, "beta": 107.6}, "sites": [["Th", "2e", 0.0436, 0.25, 0.1537], ["Ru", "2e", 0.8623, 0.25, 0.6057], ["Ga", "4f", 0.3986, 0.0564, 0.718]], "relaxed_in": "r²SCAN", "starting_structure": "a calculated one from the Open Quantum Materials Database"}, "values": {"mean_charges_e": {"Th": 1.56, "Ru": -1.1, "Ga": -0.23}, "mean_basin_volumes_Å3": {"Th": 22.1, "Ru": 20.3, "Ga": 17.2}}, "ground_state": {"method": "r²SCAN", "program": "our DFT code", "energy_above_hull_meV_per_atom": 13, "magnetic_order": "none"}, "run_times": {"this_property": ["Our DFT code, r²SCAN single point with Bader charges (8 atoms, 600 k-points): 22 s on 16 vCPUs (Intel Xeon)."]}}